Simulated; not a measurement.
{"material": "amorphous Dy₀.₈Hf₀.₂O₁.₆ on 4H-SiC", "family": "amorphous insulators on GaN and silicon carbide", "design": {"channel": "4H-SiC", "host": "Dy", "guest": "Hf", "share": 0.2, "nitrogen": 0}, "what": "one periodic stack of partly crystallised Dy₀.₈Hf₀.₂O₁.₆ and 4H-SiC(0001), with two interfaces", "formula": "Dy28Hf7C120H24O68Si120", "method": "Quenched from the melt with the learned potential PET-MAD, and partly relaxed in r²SCAN (our DFT code) with the channel's inner planes held. The barriers use this stack's line-up, HSE06 edges for the channel, and dielectric-dependent PBE0 edges for the vibrating glass. The channel is two mirrored halves, whose backs are capped with hydrogen and face each other across a gap.", "check_against_measurements": {"summary": "Barriers for holes were compared with 18 photoemission values from three groups, mostly of simple oxides on GaN. A change of insulator within one group's values was 0.63 eV off, against 1.03 eV for predicting no change, but among the metal oxides alone it was hardly better than predicting no change. Barriers for electrons failed the same check (1.6 eV off, no better than no change), and oxynitrides, the interface's own dipole and the other properties are unchecked.", "properties": {"barrier for holes": {"bar": "missed, with an error in a change of 0.63 eV, where 0.5 was allowed and predicting no change gives 1.03", "least_change_taken_as_resolved": "0.65 eV"}}, "failed": {"barrier for electrons": "an error in a change of 1.63 eV, against a bar of 0.50 and 1.60 for predicting no change"}}, "known_limit": "Against 12 measured cases on GaN and SiC, ten of this method's conduction edges were within about 0.8 eV, as often high as low. MgO's was about 3 eV too low, and that of an oxide of Al and Ti 1.5 eV too high. So a change in the barrier for electrons between insulators was no better than predicting none. Where our DFT code holds a lanthanide's 4f shell in the core, it uses pslibrary's PAW files with an added f projector. That projector was set by agreement with VASP, so a repeat in VASP isn't wholly independent.", "caveats": ["The learned potential treated Dy as Y. DFT has Dy with its 4f shell in the core, so the edges leave out any 4f levels.", "By our own rule, a cell is partly crystallised if its cations' strongest Bragg peak is over half a perfect crystal's. Glassy ones have 0.15 to 0.4 of it, and some lie between.", "The hybrid's gaps of these glasses can miss those of real films by about 2 eV either way. Silica's is 9.9 eV against a measured 8.9 (Afanas'ev and Stesmans, 2000), and MgO's barriers on GaN are 2.3 eV for holes and 0.1 for electrons, against a measured 1.2 and 2.8 (Supardan and colleagues, 2019)."], "caution": "Some of these results are doubtful; see the notes after them.", "quench_ps": 13.8, "partly_crystallised": true, "strongest_bragg_peak_of_the_cations": 0.676, "barriers_ev": {"electrons": 0.233, "holes": 2.142}, "r2scan_gap_at_one_k_point_ev": 1.845, "largest_force_left_ev_angstrom": 0.12, "structure_from_learned_potential": {"lattice_angstrom": [[9.228, 5.328, 0.0], [-9.228, 5.328, 0.0], [0.0, 0.0, 44.903]], "sites_fractional": [["Si", 0.0014, 0.5016, 0.6122], ["Si", 0.1606, 0.8319, 0.6137], ["Si", 0.997, 0.9998, 0.6084], ["Si", 0.171, 0.3403, 0.6106], ["Si", 0.335, 0.6692, 0.6106], ["Si", 0.3314, 0.1663, 0.6128], ["Si", 0.4996, 0.4978, 0.6107], ["Si", 0.6641, 0.8343, 0.6074], ["Si", 0.5044, 0.002, 0.6108], ["Si", 0.6643, 0.3311, 0.611], ["Si", 0.8287, 0.6622, 0.6096], ["Si", 0.836, 0.1689, 0.6102], ["C", 0.1662, 0.6687, 0.598], ["C", 0.3315, 0.9979, 0.5989], ["C", 0.1666, 0.1682, 0.597], ["C", 0.3364, 0.504, 0.5962], ["C", 0.4978, 0.8346, 0.5953], ["C", 0.4983, 0.3311, 0.5969], ["C", 0.6654, 0.666, 0.5959], ["C", 0.8323, 0.0016, 0.5952], ["C", 0.6688, 0.168, 0.5963], ["C", 0.833, 0.4978, 0.597], ["C", 0.9978, 0.8315, 0.5967], ["C", 0.0012, 0.3363, 0.5969], ["Si", 0.1665, 0.6673, 0.5551], ["Si", 0.3326, 0.9992, 0.5555], ["Si", 0.1673, 0.1674, 0.5546], ["Si", 0.3339, 0.5007, 0.5544], ["Si", 0.4989, 0.8334, 0.5538], ["Si", 0.4993, 0.3325, 0.5547], ["Si", 0.6663, 0.6661, 0.554], ["Si", 0.8333, 0.0007, 0.5536], ["Si", 0.667, 0.167, 0.5543], ["Si", 0.8333, 0.4992, 0.5546], ["Si", 0.0001, 0.8328, 0.5544], ["Si", 0.0001, 0.3342, 0.5546], ["C", 0.1667, 0.5, 0.5403], ["C", 0.3333, 0.8333, 0.5403], ["C", 0.1667, 1.0, 0.5403], ["C", 0.3333, 0.3333, 0.5403], ["C", 0.5, 0.6667, 0.5403], ["C", 0.5, 0.1667, 0.5403], ["C", 0.6667, 0.5, 0.5403], ["C", 0.8333, 0.8333, 0.5403], ["C", 0.6667, 1.0, 0.5403], ["C", 0.8333, 0.3333, 0.5403], ["C", 0.0, 0.6667, 0.5403], ["C", 0.0, 0.1667, 0.5403], ["Si", 0.1667, 0.5, 0.4982], ["Si", 0.3333, 0.8333, 0.4982], ["Si", 0.1667, 1.0, 0.4982], ["Si", 0.3333, 0.3333, 0.4982], ["Si", 0.5, 0.6667, 0.4982], ["Si", 0.5, 0.1667, 0.4982], ["Si", 0.6667, 0.5, 0.4982], ["Si", 0.8333, 0.8333, 0.4982], ["Si", 0.6667, 1.0, 0.4982], ["Si", 0.8333, 0.3333, 0.4982], ["Si", 0.0, 0.6667, 0.4982], ["Si", 0.0, 0.1667, 0.4982], ["C", 0.1667, 0.6667, 0.4841], ["C", 0.3333, 0.0, 0.4841], ["C", 0.1667, 0.1667, 0.4841], ["C", 0.3333, 0.5, 0.4841], ["C", 0.5, 0.8333, 0.4841], ["C", 0.5, 0.3333, 0.4841], ["C", 0.6667, 0.6667, 0.4841], ["C", 0.8333, 0.0, 0.4841], ["C", 0.6667, 0.1667, 0.4841], ["C", 0.8333, 0.5, 0.4841], ["C", 0.0, 0.8333, 0.4841], ["C", 0.0, 0.3333, 0.4841], ["Si", 0.1667, 0.6667, 0.4421], ["Si", 0.3333, 0.0, 0.4421], ["Si", 0.1667, 0.1667, 0.4421], ["Si", 0.3333, 0.5, 0.4421], ["Si", 0.5, 0.8333, 0.4421], ["Si", 0.5, 0.3333, 0.4421], ["Si", 0.6667, 0.6667, 0.4421], ["Si", 0.8333, 0.0, 0.4421], ["Si", 0.6667, 0.1667, 0.4421], ["Si", 0.8333, 0.5, 0.4421], ["Si", 0.0, 0.8333, 0.4421], ["Si", 0.0, 0.3333, 0.4421], ["C", 1.0, 0.5, 0.4282], ["C", 0.1667, 0.8333, 0.4282], ["C", 0.0, 0.0, 0.4282], ["C", 0.1667, 0.3333, 0.4282], ["C", 0.3333, 0.6667, 0.4282], ["C", 0.3333, 0.1667, 0.4282], ["C", 0.5, 0.5, 0.4282], ["C", 0.6667, 0.8333, 0.4282], ["C", 0.5, 1.0, 0.4282], ["C", 0.6667, 0.3333, 0.4282], ["C", 0.8333, 0.6667, 0.4282], ["C", 0.8333, 0.1667, 0.4282], ["Si", 1.0, 0.5, 0.386], ["Si", 0.1667, 0.8333, 0.386], ["Si", 0.0, 0.0, 0.386], ["Si", 0.1667, 0.3333, 0.386], ["Si", 0.3333, 0.6667, 0.386], ["Si", 0.3333, 0.1667, 0.386], ["Si", 0.5, 0.5, 0.386], ["Si", 0.6667, 0.8333, 0.386], ["Si", 0.5, 1.0, 0.386], ["Si", 0.6667, 0.3333, 0.386], ["Si", 0.8333, 0.6667, 0.386], ["Si", 0.8333, 0.1667, 0.386], ["C", 0.1667, 0.6667, 0.372], ["C", 0.3333, 0.0, 0.372], ["C", 0.1667, 0.1667, 0.372], ["C", 0.3333, 0.5, 0.372], ["C", 0.5, 0.8333, 0.372], ["C", 0.5, 0.3333, 0.372], ["C", 0.6667, 0.6667, 0.372], ["C", 0.8333, 0.0, 0.372], ["C", 0.6667, 0.1667, 0.372], ["C", 0.8333, 0.5, 0.372], ["C", 0.0, 0.8333, 0.372], ["C", 0.0, 0.3333, 0.372], ["H", 0.1667, 0.6667, 0.3481], ["H", 0.3333, 0.0, 0.3481], ["H", 0.1667, 0.1667, 0.3481], ["H", 0.3333, 0.5, 0.3481], ["H", 0.5, 0.8333, 0.3481], ["H", 0.5, 0.3333, 0.3481], ["H", 0.6667, 0.6667, 0.3481], ["H", 0.8333, 0.0, 0.3481], ["H", 0.6667, 0.1667, 0.3481], ["H", 0.8333, 0.5, 0.3481], ["H", 0.0, 0.8333, 0.3481], ["H", 0.0, 0.3333, 0.3481], ["Si", 0.0058, 0.5022, 0.9986], ["Si", 0.1718, 0.8361, 0.9983], ["Si", 0.9966, 0.0033, 0.9982], ["Si", 0.1677, 0.3331, 0.0087], ["Si", 0.3357, 0.6707, 0.9977], ["Si", 0.3337, 0.1661, 0.0015], ["Si", 0.5033, 0.4971, 0.0006], ["Si", 0.6654, 0.8345, 0.9988], ["Si", 0.5039, 0.0047, 0.9998], ["Si", 0.6671, 0.3356, 0.9995], ["Si", 0.836, 0.6702, 0.9972], ["Si", 0.8315, 0.1686, 0.9991], ["C", 0.1694, 0.6684, 0.013], ["C", 0.3347, 0.9997, 0.0143], ["C", 0.1643, 0.1649, 0.0147], ["C", 0.3356, 0.5023, 0.0133], ["C", 0.5003, 0.8342, 0.0133], ["C", 0.501, 0.3327, 0.0152], ["C", 0.6688, 0.6684, 0.0131], ["C", 0.8317, 0.0019, 0.0132], ["C", 0.6693, 0.1708, 0.0142], ["C", 0.8375, 0.5034, 0.0123], ["C", 0.0026, 0.8374, 0.0119], ["C", 1.0, 0.3335, 0.0141], ["Si", 0.1672, 0.6678, 0.0554], ["Si", 0.3337, 0.9994, 0.056], ["Si", 0.1657, 0.1651, 0.0571], ["Si", 0.3345, 0.5016, 0.0566], ["Si", 0.4999, 0.8336, 0.0555], ["Si", 0.501, 0.3332, 0.0564], ["Si", 0.6679, 0.6673, 0.0555], ["Si", 0.8324, 0.9997, 0.0555], ["Si", 0.6668, 0.1671, 0.0559], ["Si", 0.8342, 0.5014, 0.0551], ["Si", 0.0001, 0.8336, 0.0549], ["Si", 0.9989, 0.3332, 0.0568], ["C", 0.1667, 0.5, 0.07], ["C", 0.3333, 0.8333, 0.07], ["C", 0.1667, 1.0, 0.07], ["C", 0.3333, 0.3333, 0.07], ["C", 0.5, 0.6667, 0.07], ["C", 0.5, 0.1667, 0.07], ["C", 0.6667, 0.5, 0.07], ["C", 0.8333, 0.8333, 0.07], ["C", 0.6667, 1.0, 0.07], ["C", 0.8333, 0.3333, 0.07], ["C", 0.0, 0.6667, 0.07], ["C", 0.0, 0.1667, 0.07], ["Si", 0.1667, 0.5, 0.1121], ["Si", 0.3333, 0.8333, 0.1121], ["Si", 0.1667, 1.0, 0.1121], ["Si", 0.3333, 0.3333, 0.1121], ["Si", 0.5, 0.6667, 0.1121], ["Si", 0.5, 0.1667, 0.1121], ["Si", 0.6667, 0.5, 0.1121], ["Si", 0.8333, 0.8333, 0.1121], ["Si", 0.6667, 1.0, 0.1121], ["Si", 0.8333, 0.3333, 0.1121], ["Si", 0.0, 0.6667, 0.1121], ["Si", 0.0, 0.1667, 0.1121], ["C", 0.1667, 0.6667, 0.1262], ["C", 0.3333, 0.0, 0.1262], ["C", 0.1667, 0.1667, 0.1262], ["C", 0.3333, 0.5, 0.1262], ["C", 0.5, 0.8333, 0.1262], ["C", 0.5, 0.3333, 0.1262], ["C", 0.6667, 0.6667, 0.1262], ["C", 0.8333, 0.0, 0.1262], ["C", 0.6667, 0.1667, 0.1262], ["C", 0.8333, 0.5, 0.1262], ["C", 0.0, 0.8333, 0.1262], ["C", 0.0, 0.3333, 0.1262], ["Si", 0.1667, 0.6667, 0.1682], ["Si", 0.3333, 0.0, 0.1682], ["Si", 0.1667, 0.1667, 0.1682], ["Si", 0.3333, 0.5, 0.1682], ["Si", 0.5, 0.8333, 0.1682], ["Si", 0.5, 0.3333, 0.1682], ["Si", 0.6667, 0.6667, 0.1682], ["Si", 0.8333, 0.0, 0.1682], ["Si", 0.6667, 0.1667, 0.1682], ["Si", 0.8333, 0.5, 0.1682], ["Si", 0.0, 0.8333, 0.1682], ["Si", 0.0, 0.3333, 0.1682], ["C", 1.0, 0.5, 0.1821], ["C", 0.1667, 0.8333, 0.1821], ["C", 0.0, 0.0, 0.1821], ["C", 0.1667, 0.3333, 0.1821], ["C", 0.3333, 0.6667, 0.1821], ["C", 0.3333, 0.1667, 0.1821], ["C", 0.5, 0.5, 0.1821], ["C", 0.6667, 0.8333, 0.1821], ["C", 0.5, 1.0, 0.1821], ["C", 0.6667, 0.3333, 0.1821], ["C", 0.8333, 0.6667, 0.1821], ["C", 0.8333, 0.1667, 0.1821], ["Si", 1.0, 0.5, 0.2243], ["Si", 0.1667, 0.8333, 0.2243], ["Si", 0.0, 0.0, 0.2243], ["Si", 0.1667, 0.3333, 0.2243], ["Si", 0.3333, 0.6667, 0.2243], ["Si", 0.3333, 0.1667, 0.2243], ["Si", 0.5, 0.5, 0.2243], ["Si", 0.6667, 0.8333, 0.2243], ["Si", 0.5, 1.0, 0.2243], ["Si", 0.6667, 0.3333, 0.2243], ["Si", 0.8333, 0.6667, 0.2243], ["Si", 0.8333, 0.1667, 0.2243], ["C", 0.1667, 0.6667, 0.2383], ["C", 0.3333, 0.0, 0.2383], ["C", 0.1667, 0.1667, 0.2383], ["C", 0.3333, 0.5, 0.2383], ["C", 0.5, 0.8333, 0.2383], ["C", 0.5, 0.3333, 0.2383], ["C", 0.6667, 0.6667, 0.2383], ["C", 0.8333, 0.0, 0.2383], ["C", 0.6667, 0.1667, 0.2383], ["C", 0.8333, 0.5, 0.2383], ["C", 0.0, 0.8333, 0.2383], ["C", 0.0, 0.3333, 0.2383], ["H", 0.1667, 0.6667, 0.2622], ["H", 0.3333, 0.0, 0.2622], ["H", 0.1667, 0.1667, 0.2622], ["H", 0.3333, 0.5, 0.2622], ["H", 0.5, 0.8333, 0.2622], ["H", 0.5, 0.3333, 0.2622], ["H", 0.6667, 0.6667, 0.2622], ["H", 0.8333, 0.0, 0.2622], ["H", 0.6667, 0.1667, 0.2622], ["H", 0.8333, 0.5, 0.2622], ["H", 0.0, 0.8333, 0.2622], ["H", 0.0, 0.3333, 0.2622], ["O", 0.5857, 0.2554, 0.8178], ["O", 0.1473, 0.2823, 0.821], ["Dy", 0.9678, 0.3037, 0.7398], ["Dy", 0.5107, 0.6573, 0.6744], ["O", 0.0073, 0.8901, 0.7594], ["Dy", 0.0808, 0.6504, 0.8666], ["O", 0.318, 0.1632, 0.9665], ["O", 0.2837, 0.7177, 0.8373], ["O", 0.5334, 0.9476, 0.7022], ["O", 0.8162, 0.1945, 0.835], ["O", 0.2381, 0.7358, 0.7771], ["Hf", 0.9405, 0.8219, 0.6737], ["O", 0.1682, 0.4376, 0.7653], ["O", 0.6614, 0.3253, 0.6476], ["Dy", 0.827, 0.4701, 0.6807], ["O", 0.0167, 0.4856, 0.9628], ["O", 0.8429, 0.1616, 0.6473], ["O", 0.5045, 0.5003, 0.6468], ["O", 0.983, 0.9909, 0.645], ["O", 0.2115, 0.4298, 0.8787], ["Hf", 0.1943, 0.0314, 0.7337], ["Dy", 0.8273, 0.3504, 0.93], ["O", 0.1796, 0.8371, 0.9615], ["Dy", 0.375, 0.2787, 0.809], ["Dy", 0.3774, 0.9208, 0.9273], ["O", 0.9062, 0.6811, 0.7058], ["O", 0.2284, 0.1677, 0.7691], ["O", 0.3943, 0.1804, 0.721], ["Dy", 0.3504, 0.9158, 0.8109], ["O", 0.797, 0.2885, 0.774], ["Dy", 0.6414, 0.6583, 0.9334], ["O", 0.0629, 0.8434, 0.8816], ["O", 0.652, 0.8396, 0.6436], ["O", 0.8335, 0.1807, 0.9628], ["O", 0.8216, 0.6522, 0.6465], ["Dy", 0.4229, 0.8193, 0.7422], ["Dy", 0.8208, 0.4349, 0.8158], ["O", 0.342, 0.6767, 0.6477], ["O", 0.9056, 0.2192, 0.8984], ["O", 0.5055, 0.4175, 0.7687], ["Dy", 0.186, 0.6632, 0.6819], ["O", 0.5932, 0.9773, 0.9001], ["Dy", 0.8282, 0.9169, 0.7364], ["Dy", 0.6118, 0.1529, 0.8642], ["O", 0.6831, 0.2973, 0.7093], ["O", 0.5314, 0.0144, 0.6472], ["Dy", 0.0192, 0.6811, 0.7497], ["O", 0.2217, 0.8555, 0.7233], ["Dy", 0.4676, 0.2829, 0.9329], ["Hf", 0.2239, 0.0479, 0.8682], ["Hf", 0.4097, 0.4667, 0.8689], ["O", 0.5675, 0.9551, 0.827], ["Dy", 0.4891, 0.1551, 0.6785], ["Dy", 0.0343, 0.8778, 0.9328], ["Dy", 0.028, 0.0382, 0.8025], ["O", 0.4677, 0.4616, 0.9101], ["Dy", 0.8421, 0.7939, 0.8617], ["O", 0.9909, 0.015, 0.9619], ["Dy", 0.5928, 0.2734, 0.7528], ["O", 0.6641, 0.8357, 0.9621], ["O", 0.8505, 0.1084, 0.7067], ["O", 0.5122, 0.0141, 0.9641], ["O", 0.0008, 0.5246, 0.9053], ["O", 0.1781, 0.3551, 0.6462], ["O", 0.1405, 0.2731, 0.7171], ["O", 0.6626, 0.3388, 0.9633], ["O", 0.3311, 0.1626, 0.649], ["O", 0.0475, 0.9945, 0.7025], ["Dy", 0.4756, 0.8076, 0.8664], ["O", 0.7463, 0.8271, 0.6915], ["O", 0.5235, 0.0313, 0.7711], ["O", 0.1314, 0.8187, 0.6512], ["O", 0.0239, 0.0651, 0.8585], ["O", 0.441, 0.5175, 0.8219], ["O", 0.3713, 0.2673, 0.8603], ["O", 0.8374, 0.6813, 0.9603], ["O", 0.3355, 0.6667, 0.9615], ["O", 0.8176, 0.8381, 0.8154], ["O", 0.5039, 0.4876, 0.9649], ["O", 0.2948, 0.7252, 0.9001], ["Dy", 0.2217, 0.5231, 0.8093], ["Dy", 0.0537, 0.1838, 0.675], ["O", 0.8293, 0.846, 0.9106], ["O", 0.8699, 0.0788, 0.773], ["O", 0.5845, 0.6806, 0.8731], ["Dy", 0.6567, 0.644, 0.7907], ["Dy", 0.7927, 0.0209, 0.9275], ["Dy", 0.1873, 0.5313, 0.9255], ["O", 0.86, 0.6042, 0.8478], ["O", 0.0069, 0.5101, 0.6492], ["O", 0.2765, 0.0593, 0.9125], ["O", 0.2213, 0.0261, 0.8209], ["Dy", 0.3223, 0.4124, 0.7408], ["O", 0.3791, 0.9895, 0.8627], ["O", 0.0266, 0.4572, 0.8362], ["O", 0.6328, 0.2795, 0.9024], ["Hf", 0.7135, 0.0928, 0.7958], ["Hf", 0.0136, 0.2612, 0.8577], ["Hf", 0.696, 0.9978, 0.675], ["O", 0.6113, 0.7701, 0.7578], ["O", 0.8187, 0.5688, 0.7783], ["O", 0.3565, 0.6205, 0.7113], ["O", 0.0151, 0.5078, 0.7148]]}, "structure_after_r2scan": {"lattice_angstrom": [[9.228, 5.328, 0.0], [-9.228, 5.328, 0.0], [0.0, 0.0, 44.903]], "sites_fractional": [["Si", 0.0015, 0.5, 0.6119], ["Si", 0.1618, 0.8305, 0.6132], ["Si", 0.9968, 0.998, 0.6084], ["Si", 0.1701, 0.3386, 0.6106], ["Si", 0.335, 0.6676, 0.6106], ["Si", 0.3308, 0.1655, 0.6126], ["Si", 0.4991, 0.4967, 0.6109], ["Si", 0.6644, 0.8332, 0.6074], ["Si", 0.5051, 0.0007, 0.6111], ["Si", 0.6643, 0.3304, 0.6107], ["Si", 0.8286, 0.6609, 0.6096], ["Si", 0.8366, 0.1677, 0.6103], ["C", 0.1666, 0.6673, 0.5979], ["C", 0.3324, 0.9975, 0.599], ["C", 0.1659, 0.1668, 0.597], ["C", 0.3358, 0.5022, 0.5962], ["C", 0.4979, 0.8334, 0.5955], ["C", 0.498, 0.3303, 0.5969], ["C", 0.6652, 0.6649, 0.596], ["C", 0.8325, 0.0003, 0.5953], ["C", 0.6689, 0.167, 0.5965], ["C", 0.8331, 0.497, 0.597], ["C", 0.9981, 0.8303, 0.5967], ["C", 0.001, 0.3349, 0.5968], ["Si", 0.1667, 0.667, 0.555], ["Si", 0.3329, 0.9991, 0.5555], ["Si", 0.1671, 0.1671, 0.5547], ["Si", 0.3339, 0.5005, 0.5544], ["Si", 0.4989, 0.8333, 0.5539], ["Si", 0.4993, 0.3325, 0.5548], ["Si", 0.6662, 0.6659, 0.5541], ["Si", 0.8333, 0.0005, 0.5537], ["Si", 0.6672, 0.1668, 0.5545], ["Si", 0.8333, 0.499, 0.5546], ["Si", 0.0001, 0.8326, 0.5544], ["Si", 0.9999, 0.3338, 0.5546], ["C", 0.1667, 0.5, 0.5403], ["C", 0.3333, 0.8333, 0.5403], ["C", 0.1667, 1.0, 0.5403], ["C", 0.3333, 0.3333, 0.5403], ["C", 0.5, 0.6667, 0.5403], ["C", 0.5, 0.1667, 0.5403], ["C", 0.6667, 0.5, 0.5403], ["C", 0.8333, 0.8333, 0.5403], ["C", 0.6667, 1.0, 0.5403], ["C", 0.8333, 0.3333, 0.5403], ["C", 0.0, 0.6667, 0.5403], ["C", 0.0, 0.1667, 0.5403], ["Si", 0.1667, 0.5, 0.4982], ["Si", 0.3333, 0.8333, 0.4982], ["Si", 0.1667, 1.0, 0.4982], ["Si", 0.3333, 0.3333, 0.4982], ["Si", 0.5, 0.6667, 0.4982], ["Si", 0.5, 0.1667, 0.4982], ["Si", 0.6667, 0.5, 0.4982], ["Si", 0.8333, 0.8333, 0.4982], ["Si", 0.6667, 1.0, 0.4982], ["Si", 0.8333, 0.3333, 0.4982], ["Si", 0.0, 0.6667, 0.4982], ["Si", 0.0, 0.1667, 0.4982], ["C", 0.1667, 0.6667, 0.4841], ["C", 0.3333, 0.0, 0.4841], ["C", 0.1667, 0.1667, 0.4841], ["C", 0.3333, 0.5, 0.4841], ["C", 0.5, 0.8333, 0.4841], ["C", 0.5, 0.3333, 0.4841], ["C", 0.6667, 0.6667, 0.4841], ["C", 0.8333, 0.0, 0.4841], ["C", 0.6667, 0.1667, 0.4841], ["C", 0.8333, 0.5, 0.4841], ["C", 0.0, 0.8333, 0.4841], ["C", 0.0, 0.3333, 0.4841], ["Si", 0.1667, 0.6667, 0.4421], ["Si", 0.3333, 0.0, 0.4421], ["Si", 0.1667, 0.1667, 0.4421], ["Si", 0.3333, 0.5, 0.4421], ["Si", 0.5, 0.8333, 0.4421], ["Si", 0.5, 0.3333, 0.4421], ["Si", 0.6667, 0.6667, 0.4421], ["Si", 0.8333, 0.0, 0.4421], ["Si", 0.6667, 0.1667, 0.4421], ["Si", 0.8333, 0.5, 0.4421], ["Si", 0.0, 0.8333, 0.4421], ["Si", 0.0, 0.3333, 0.4421], ["C", 1.0, 0.5, 0.4282], ["C", 0.1667, 0.8333, 0.4282], ["C", 0.0, 0.0, 0.4282], ["C", 0.1667, 0.3333, 0.4282], ["C", 0.3333, 0.6667, 0.4282], ["C", 0.3333, 0.1667, 0.4282], ["C", 0.5, 0.5, 0.4282], ["C", 0.6667, 0.8333, 0.4282], ["C", 0.5, 1.0, 0.4282], ["C", 0.6667, 0.3333, 0.4282], ["C", 0.8333, 0.6667, 0.4282], ["C", 0.8333, 0.1667, 0.4282], ["Si", 1.0, 0.5, 0.386], ["Si", 0.1667, 0.8333, 0.386], ["Si", 0.0, 0.0, 0.386], ["Si", 0.1667, 0.3333, 0.386], ["Si", 0.3333, 0.6667, 0.386], ["Si", 0.3333, 0.1667, 0.386], ["Si", 0.5, 0.5, 0.386], ["Si", 0.6667, 0.8333, 0.386], ["Si", 0.5, 1.0, 0.386], ["Si", 0.6667, 0.3333, 0.386], ["Si", 0.8333, 0.6667, 0.386], ["Si", 0.8333, 0.1667, 0.386], ["C", 0.1667, 0.6667, 0.372], ["C", 0.3333, 0.0, 0.372], ["C", 0.1667, 0.1667, 0.372], ["C", 0.3333, 0.5, 0.372], ["C", 0.5, 0.8333, 0.372], ["C", 0.5, 0.3333, 0.372], ["C", 0.6667, 0.6667, 0.372], ["C", 0.8333, 0.0, 0.372], ["C", 0.6667, 0.1667, 0.372], ["C", 0.8333, 0.5, 0.372], ["C", 0.0, 0.8333, 0.372], ["C", 0.0, 0.3333, 0.372], ["H", 0.1667, 0.6667, 0.3481], ["H", 0.3333, 0.0, 0.3481], ["H", 0.1667, 0.1667, 0.3481], ["H", 0.3333, 0.5, 0.3481], ["H", 0.5, 0.8333, 0.3481], ["H", 0.5, 0.3333, 0.3481], ["H", 0.6667, 0.6667, 0.3481], ["H", 0.8333, 0.0, 0.3481], ["H", 0.6667, 0.1667, 0.3481], ["H", 0.8333, 0.5, 0.3481], ["H", 0.0, 0.8333, 0.3481], ["H", 0.0, 0.3333, 0.3481], ["Si", 0.0049, 0.5001, 0.9986], ["Si", 0.1705, 0.8345, 0.9987], ["Si", 0.9958, 0.0022, 0.9982], ["Si", 0.1665, 0.3326, 0.0084], ["Si", 0.3339, 0.671, 0.9975], ["Si", 0.3312, 0.1649, 0.0012], ["Si", 0.5013, 0.4956, 0.0004], ["Si", 0.6635, 0.8318, 0.9986], ["Si", 0.503, 0.0049, 0.9997], ["Si", 0.6667, 0.3346, 0.9995], ["Si", 0.8352, 0.6683, 0.9973], ["Si", 0.8305, 0.1662, 0.9993], ["C", 0.1678, 0.667, 0.0132], ["C", 0.3338, 0.9994, 0.0143], ["C", 0.163, 0.1645, 0.0147], ["C", 0.3344, 0.5022, 0.013], ["C", 0.4996, 0.834, 0.0131], ["C", 0.4998, 0.3313, 0.0148], ["C", 0.6676, 0.6667, 0.013], ["C", 0.8302, 0.9993, 0.013], ["C", 0.6686, 0.1699, 0.0142], ["C", 0.8367, 0.5021, 0.0122], ["C", 0.0016, 0.8361, 0.0119], ["C", 0.9986, 0.3318, 0.0142], ["Si", 0.1669, 0.6674, 0.0554], ["Si", 0.3337, 0.9995, 0.0559], ["Si", 0.1654, 0.1652, 0.057], ["Si", 0.3342, 0.5014, 0.0565], ["Si", 0.4996, 0.8335, 0.0553], ["Si", 0.5008, 0.3328, 0.0562], ["Si", 0.6677, 0.6669, 0.0553], ["Si", 0.832, 0.9992, 0.0554], ["Si", 0.6667, 0.1669, 0.0558], ["Si", 0.8342, 0.5011, 0.055], ["Si", 0.9999, 0.8335, 0.0549], ["Si", 0.9987, 0.3328, 0.0568], ["C", 0.1667, 0.5, 0.07], ["C", 0.3333, 0.8333, 0.07], ["C", 0.1667, 1.0, 0.07], ["C", 0.3333, 0.3333, 0.07], ["C", 0.5, 0.6667, 0.07], ["C", 0.5, 0.1667, 0.07], ["C", 0.6667, 0.5, 0.07], ["C", 0.8333, 0.8333, 0.07], ["C", 0.6667, 1.0, 0.07], ["C", 0.8333, 0.3333, 0.07], ["C", 0.0, 0.6667, 0.07], ["C", 0.0, 0.1667, 0.07], ["Si", 0.1667, 0.5, 0.1121], ["Si", 0.3333, 0.8333, 0.1121], ["Si", 0.1667, 1.0, 0.1121], ["Si", 0.3333, 0.3333, 0.1121], ["Si", 0.5, 0.6667, 0.1121], ["Si", 0.5, 0.1667, 0.1121], ["Si", 0.6667, 0.5, 0.1121], ["Si", 0.8333, 0.8333, 0.1121], ["Si", 0.6667, 1.0, 0.1121], ["Si", 0.8333, 0.3333, 0.1121], ["Si", 0.0, 0.6667, 0.1121], ["Si", 0.0, 0.1667, 0.1121], ["C", 0.1667, 0.6667, 0.1262], ["C", 0.3333, 0.0, 0.1262], ["C", 0.1667, 0.1667, 0.1262], ["C", 0.3333, 0.5, 0.1262], ["C", 0.5, 0.8333, 0.1262], ["C", 0.5, 0.3333, 0.1262], ["C", 0.6667, 0.6667, 0.1262], ["C", 0.8333, 0.0, 0.1262], ["C", 0.6667, 0.1667, 0.1262], ["C", 0.8333, 0.5, 0.1262], ["C", 0.0, 0.8333, 0.1262], ["C", 0.0, 0.3333, 0.1262], ["Si", 0.1667, 0.6667, 0.1682], ["Si", 0.3333, 0.0, 0.1682], ["Si", 0.1667, 0.1667, 0.1682], ["Si", 0.3333, 0.5, 0.1682], ["Si", 0.5, 0.8333, 0.1682], ["Si", 0.5, 0.3333, 0.1682], ["Si", 0.6667, 0.6667, 0.1682], ["Si", 0.8333, 0.0, 0.1682], ["Si", 0.6667, 0.1667, 0.1682], ["Si", 0.8333, 0.5, 0.1682], ["Si", 0.0, 0.8333, 0.1682], ["Si", 0.0, 0.3333, 0.1682], ["C", 1.0, 0.5, 0.1821], ["C", 0.1667, 0.8333, 0.1821], ["C", 0.0, 0.0, 0.1821], ["C", 0.1667, 0.3333, 0.1821], ["C", 0.3333, 0.6667, 0.1821], ["C", 0.3333, 0.1667, 0.1821], ["C", 0.5, 0.5, 0.1821], ["C", 0.6667, 0.8333, 0.1821], ["C", 0.5, 1.0, 0.1821], ["C", 0.6667, 0.3333, 0.1821], ["C", 0.8333, 0.6667, 0.1821], ["C", 0.8333, 0.1667, 0.1821], ["Si", 1.0, 0.5, 0.2243], ["Si", 0.1667, 0.8333, 0.2243], ["Si", 0.0, 0.0, 0.2243], ["Si", 0.1667, 0.3333, 0.2243], ["Si", 0.3333, 0.6667, 0.2243], ["Si", 0.3333, 0.1667, 0.2243], ["Si", 0.5, 0.5, 0.2243], ["Si", 0.6667, 0.8333, 0.2243], ["Si", 0.5, 1.0, 0.2243], ["Si", 0.6667, 0.3333, 0.2243], ["Si", 0.8333, 0.6667, 0.2243], ["Si", 0.8333, 0.1667, 0.2243], ["C", 0.1667, 0.6667, 0.2383], ["C", 0.3333, 0.0, 0.2383], ["C", 0.1667, 0.1667, 0.2383], ["C", 0.3333, 0.5, 0.2383], ["C", 0.5, 0.8333, 0.2383], ["C", 0.5, 0.3333, 0.2383], ["C", 0.6667, 0.6667, 0.2383], ["C", 0.8333, 0.0, 0.2383], ["C", 0.6667, 0.1667, 0.2383], ["C", 0.8333, 0.5, 0.2383], ["C", 0.0, 0.8333, 0.2383], ["C", 0.0, 0.3333, 0.2383], ["H", 0.1667, 0.6667, 0.2622], ["H", 0.3333, 0.0, 0.2622], ["H", 0.1667, 0.1667, 0.2622], ["H", 0.3333, 0.5, 0.2622], ["H", 0.5, 0.8333, 0.2622], ["H", 0.5, 0.3333, 0.2622], ["H", 0.6667, 0.6667, 0.2622], ["H", 0.8333, 0.0, 0.2622], ["H", 0.6667, 0.1667, 0.2622], ["H", 0.8333, 0.5, 0.2622], ["H", 0.0, 0.8333, 0.2622], ["H", 0.0, 0.3333, 0.2622], ["O", 0.5845, 0.243, 0.8187], ["O", 0.1456, 0.2644, 0.8205], ["Dy", 0.974, 0.2932, 0.7401], ["Dy", 0.5133, 0.6596, 0.6743], ["O", 0.0067, 0.871, 0.759], ["Dy", 0.0828, 0.6375, 0.8667], ["O", 0.3103, 0.1598, 0.9662], ["O", 0.2842, 0.7035, 0.8371], ["O", 0.5386, 0.9259, 0.7023], ["O", 0.8159, 0.1801, 0.8351], ["O", 0.236, 0.7257, 0.7769], ["Hf", 0.9507, 0.8183, 0.673], ["O", 0.1765, 0.4306, 0.7654], ["O", 0.6608, 0.3242, 0.6473], ["Dy", 0.8297, 0.4649, 0.6803], ["O", 0.017, 0.4802, 0.9629], ["O", 0.8459, 0.1603, 0.6474], ["O", 0.5038, 0.4995, 0.6471], ["O", 0.9843, 0.987, 0.6452], ["O", 0.212, 0.4145, 0.878], ["Hf", 0.198, 0.0119, 0.734], ["Dy", 0.8278, 0.3396, 0.9304], ["O", 0.1782, 0.833, 0.962], ["Dy", 0.3741, 0.2641, 0.8086], ["Dy", 0.3734, 0.9008, 0.9287], ["O", 0.9174, 0.6756, 0.7049], ["O", 0.2304, 0.1439, 0.7698], ["O", 0.3966, 0.1591, 0.7212], ["Dy", 0.352, 0.9021, 0.8108], ["O", 0.7982, 0.2735, 0.7742], ["Dy", 0.6421, 0.6503, 0.9332], ["O", 0.0629, 0.8295, 0.8824], ["O", 0.6542, 0.8389, 0.6436], ["O", 0.833, 0.1749, 0.9629], ["O", 0.8235, 0.65, 0.6465], ["Dy", 0.4225, 0.8058, 0.742], ["Dy", 0.8199, 0.4188, 0.8161], ["O", 0.3433, 0.6751, 0.6477], ["O", 0.9075, 0.2082, 0.8986], ["O", 0.505, 0.4024, 0.7683], ["Dy", 0.1852, 0.6565, 0.6818], ["O", 0.5915, 0.9617, 0.9005], ["Dy", 0.8325, 0.9044, 0.7359], ["Dy", 0.6117, 0.1383, 0.8645], ["O", 0.6812, 0.2923, 0.7086], ["O", 0.5313, 0.0115, 0.6476], ["Dy", 0.0203, 0.6639, 0.7496], ["O", 0.2247, 0.8358, 0.7221], ["Dy", 0.4686, 0.2699, 0.9333], ["Hf", 0.2258, 0.0322, 0.8685], ["Hf", 0.4107, 0.4509, 0.8692], ["O", 0.5685, 0.9402, 0.8271], ["Dy", 0.4893, 0.1539, 0.6769], ["Dy", 0.0358, 0.8747, 0.9333], ["Dy", 0.0301, 0.0219, 0.8023], ["O", 0.4668, 0.4471, 0.9102], ["Dy", 0.8437, 0.782, 0.862], ["O", 0.9891, 0.0114, 0.9617], ["Dy", 0.5933, 0.259, 0.7524], ["O", 0.66, 0.828, 0.9618], ["O", 0.8594, 0.1028, 0.7071], ["O", 0.5114, 0.0174, 0.9638], ["O", 0.0028, 0.5107, 0.9053], ["O", 0.1762, 0.3522, 0.6463], ["O", 0.149, 0.2686, 0.7174], ["O", 0.6646, 0.3379, 0.9631], ["O", 0.328, 0.1616, 0.6489], ["O", 0.0573, 0.9883, 0.7027], ["Dy", 0.4757, 0.7931, 0.8665], ["O", 0.7542, 0.8231, 0.6909], ["O", 0.5263, 0.0175, 0.7711], ["O", 0.135, 0.8159, 0.6508], ["O", 0.0234, 0.0498, 0.8588], ["O", 0.4416, 0.5024, 0.8221], ["O", 0.3694, 0.2513, 0.8603], ["O", 0.8375, 0.6785, 0.9603], ["O", 0.3329, 0.6713, 0.961], ["O", 0.819, 0.824, 0.8155], ["O", 0.5004, 0.4851, 0.9647], ["O", 0.294, 0.7079, 0.8998], ["Dy", 0.2228, 0.5059, 0.8103], ["Dy", 0.0623, 0.1793, 0.6751], ["O", 0.8308, 0.8399, 0.9106], ["O", 0.8721, 0.0643, 0.7729], ["O", 0.5868, 0.6664, 0.8737], ["Dy", 0.6586, 0.6283, 0.7907], ["Dy", 0.792, 0.0117, 0.9281], ["Dy", 0.1865, 0.5176, 0.9262], ["O", 0.8626, 0.5924, 0.8479], ["O", 0.0077, 0.5079, 0.649], ["O", 0.2804, 0.0453, 0.9127], ["O", 0.2201, 0.0082, 0.8217], ["Dy", 0.3319, 0.4163, 0.7396], ["O", 0.3803, 0.9735, 0.8626], ["O", 0.0261, 0.4417, 0.8363], ["O", 0.634, 0.2663, 0.9026], ["Hf", 0.7158, 0.0782, 0.7957], ["Hf", 0.0133, 0.2448, 0.8578], ["Hf", 0.704, 0.9949, 0.6751], ["O", 0.6138, 0.7517, 0.7572], ["O", 0.8185, 0.5517, 0.7784], ["O", 0.3555, 0.61, 0.7113], ["O", 0.0138, 0.4929, 0.7148]]}, "definitions": "The barrier for holes is the channel's valence edge less the insulator's, and that for electrons is the insulator's conduction edge less the channel's. By our own rule, the glass's valence edge passes over one filled level for every 20 anions, which in oxides usually puts it 0.2 to 0.7 eV under the highest, and with nitrogen can put it further. Its conduction edge passes over up to as many empty levels that are spread over fewer than ten atoms.", "notes_on_the_results": {"caveats": ["Half or more of this design's stacks partly crystallised, so its mean barriers aren't those of a wholly amorphous insulator."]}, "run_times": ["r²SCAN and HSE06 on the channel's crystal in our DFT code (8 atoms): 8 s on 16 vCPUs (Intel Xeon).", "melt, quench and vibrations of the glass with PET-MAD, 6 runs (104 atoms): 1,430 to 1,929 s each on 4 vCPUs (AMD EPYC).", "r²SCAN relaxation of the glass in our DFT code, 6 runs (104 atoms): 166 to 786 s each on 16 vCPUs (AMD EPYC, Intel Xeon).", "levels of the glass in our DFT code, once with HSE06 and twice with dielectric-dependent PBE0, 6 runs (104 atoms): 301 to 602 s each on 16 vCPUs (AMD EPYC, Intel Xeon).", "melt and quench of the insulator on the channel with PET-MAD, 10 runs (271 atoms): 616 to 1,399 s each on 16 vCPUs (AMD EPYC, Intel Xeon).", "r²SCAN relaxation of the stack in our DFT code, 10 runs (367 atoms): 161 to 451 s each on 16 vCPUs (AMD EPYC)."]}